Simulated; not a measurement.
{"formula": "K3Pu2ZrSe6", "space_group": "C2/m", "property": "magnetic ground state among collinear orders", "method": {"name": "r²SCAN+rVV10", "program": "dft", "known_error": "On compounds of Ce, Yb and the actinides in our tests, it told rightly whether a magnet has a net moment or is an antiferromagnet in 29 of 41, and gave moments to 30 of 43 that have no magnetic order."}, "notes": ["The moments are spins alone, and a site's is that within a sphere whose radius is about 0.4 of its atom's shortest bond.", "A label such as Se1 counts that element's sites, in the structure's order.", "The values with spin–orbit coupling rest on a further run, with no atom moved and the spins started along c. All the others leave it out. A small change in an actinide's spin doesn't show that the coupling matters little.", "The polarisation is averaged over about 0.1 eV.", "A partly filled 5f shell has several states in r²SCAN, and a calculation can end in one that is up to 0.1 eV per atom above the lowest, with another gap and another ranking of the magnetic orders. In our tests, r²SCAN's volumes for metals with moments on plutonium ran from 6% too small to 10% too large.", "The moments on plutonium are the spins alone, without the orbital moment, which opposes the spin and is usually as large or larger. The real moments on plutonium, and their order, may be quite different, and in many such metals they vanish. With five 5f electrons plutonium's real moment is about 1 μB at most, and with six it is zero, so a larger spin here doesn't mean a larger real moment.", "r²SCAN+rVV10 can give a metal moments that are too large, or that the real one lacks, and can choose the wrong order."], "caution": "Some of these results are doubtful; see the notes after them.", "values": {"magnetic_order": "ferromagnetic", "kind_of_order_is_decided_in_this_method": false, "net_moment_μB_per_formula_unit": 11.0, "magnetisation_T": 0.37, "site_moments_μB": {"Pu": 5.0, "Zr": 0.27, "Se1": -0.05, "Se2": -0.04}, "spin_polarisation_at_fermi_level_percent": 100, "whole_band_gap_of_the_insulating_spin_eV": 2.31, "with_spin_orbit": {"sizes_of_spin_moments_μB": {"Pu": 4.78, "Zr": 0.3}, "net_spin_moment_μB_per_formula_unit": 10.68}, "without_it_on_the_same_k_points": {"sizes_of_spin_moments_μB": {"Pu": 5.0, "Zr": 0.27}, "net_spin_moment_μB_per_formula_unit": 11.0}, "list_of_orders": [{"order": "parallel spins", "energy_meV_per_magnetic_atom": 0}, {"order": "spins opposed in none of the Pu–Pu pairs at 4.18 Å and all at 7.92 Å", "energy_meV_per_magnetic_atom": 0.1}, {"order": "spins opposed in 2/3 of the Pu–Pu pairs at 4.18 Å and half at 7.92 Å", "energy_meV_per_magnetic_atom": 17.5}, {"order": "spins opposed in 2/3 of the Pu–Pu pairs at 4.18 Å and all at 7.92 Å", "energy_meV_per_magnetic_atom": 24}, {"order": "spins opposed in all of the Pu–Pu pairs at 4.18 Å and all at 7.92 Å", "energy_meV_per_magnetic_atom": 55}]}, "structure": {"cell": {"a": 7.198, "b": 12.627, "c": 7.925, "beta": 108.01}, "sites": [["K", "2a", 0, 0, 0], ["K", "4g", 0, 0.3288, 0], ["Pu", "4h", 0, 0.1657, 0.5], ["Zr", "2d", 0, 0.5, 0.5], ["Se", "4i", 0.2545, 0, 0.7093], ["Se", "8j", 0.2255, 0.3437, 0.7072]], "relaxed_in": "r²SCAN+rVV10", "starting_structure": "a calculated one from the Alexandria database"}, "ground_state": {"method": "r²SCAN+rVV10", "program": "dft", "energy_above_hull_meV_per_atom": 9}, "notes_on_the_results": {"notes": ["By their coarse meshes of k-points, the list's energies can be several meV off.", "The magnetic order is undecided, since the lowest states are too close to rank with confidence. One of them has opposed spins and no net moment, and the values are for another.", "This is the lowest state found from 11 collinear starts. The list's distances and energies, per Pu, are from rougher runs with fewer k-points, on the structure relaxed from parallel spins. With the full k-points, and relaxed only where that promised a gain, the best other state lies 0.5 meV per Pu higher. The list leaves out further states, from +24 up.", "It is a half-metal, with its gap in the minority spin. DFT can miss strong correlation in the 5f bands of plutonium, so the real states at the Fermi level may be quite different."]}}